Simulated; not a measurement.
{"formula": "Rb2HgF4", "space_group": "I4/mmm", "property": "dielectric response", "method": {"name": "r²SCAN perturbation theory, at 0 K", "program": "dft", "known_error": "In our tests against measurements, in r²SCAN, electronic permittivities of main-group and closed-shell compounds were typically 4% too high (65 crystals)."}, "notes": ["The indices and the reflectance, at normal incidence, hold well below the gap and above the vibrations, and the polarisability is by Clausius and Mossotti's relation. A single permittivity is a mean over directions, and the single index and the reflectance follow from the mean electronic permittivity. The principal indices are listed lowest first, and the birefringence is their spread.", "Tensors have x along a and y in the plane of a and b, and a Born tensor is that of the atom at its site's listed position, with a row for each direction of the field. An element's sites are numbered in the structure's order.", "The listed frequencies are harmonic, at Γ and transverse, with each degenerate set given once, and a negative one is imaginary. Stability away from Γ wasn't calculated.", "The values leave out spin–orbit coupling.", "The remaining notes are on the crystal's structure and ground state.", "A real form can lie above another if it is made at high pressure or temperature. DFT can also misrank two forms, as r²SCAN puts rutile above anatase, and hcp Co above bcc.", "The gap of a halide in r²SCAN is typically 25 to 35% too narrow, by our tests.", "With spin–orbit coupling a gap in r²SCAN is usually too narrow, so it needn't be nearer the real one than the gap without."], "caution": "Some of these results are doubtful; see the notes after them.", "structure": {"cell": {"a": 4.582, "c": 13.748}, "sites": [["Rb", "4e", 0, 0, 0.3594], ["Hg", "2a", 0, 0, 0], ["F", "4c", 0, 0.5, 0], ["F", "4e", 0, 0, 0.1631]], "relaxed_in": "r²SCAN", "starting_structure": "a calculated one from the Materials Project"}, "values": {"static_permittivity": null, "electronic_permittivity": 2.37, "ionic_permittivity": null, "refractive_index": 1.54, "principal_refractive_indices": [1.514, 1.554, 1.554], "birefringence": 0.04, "reflectance_below_the_gap": 0.045, "electronic_polarisability_Å3_per_formula_unit": 10.8, "static_permittivity_tensor": null, "electronic_permittivity_tensor": [[2.41, 0, 0], [0, 2.41, 0], [0, 0, 2.29]], "born_charges_e": [{"site": "Rb", "mean": 1.22, "tensor": [[1.17, 0, 0], [0, 1.17, 0], [0, 0, 1.31]]}, {"site": "Hg", "mean": 2.42, "tensor": [[2.52, 0, 0], [0, 2.52, 0], [0, 0, 2.21]]}, {"site": "F1", "mean": -1.26, "tensor": [[-0.97, 0, 0], [0, -2.04, 0], [0, 0, -0.78]]}, {"site": "F2", "mean": -1.16, "tensor": [[-0.93, 0, 0], [0, -0.93, 0], [0, 0, -1.64]]}], "infrared_active_frequencies_cm-1": [-15, 81, 102, 102, 148, 339, 379], "permittivity_that_each_adds": null, "other_optical_frequencies_cm-1": [32, 78, 97, 114, 335], "highest_polar_longitudinal_frequency_cm-1": 424}, "ground_state": {"method": "r²SCAN", "program": "dft", "energy_above_hull_meV_per_atom": 6, "magnetic_order": "none"}, "notes_on_the_results": {"notes": ["The static permittivity is too unsure to count as a result. A polar vibration, at 15i cm⁻¹, is too near zero to tell whether the crystal would distort, since for such a vibration a real frequency under 25 cm⁻¹ can't be told from an imaginary one. From the electrons and the real vibrations alone, the static permittivity would be 7.71 in the plane of a and b and 5.72 along c, with a mean of 7.04. That leaves out a polar vibration that came out imaginary or at zero, so a real crystal's value may be far higher for a field along that vibration's dipole.", "The lowest optical vibration's kinetic energy is 61% F and 32% Rb, and the highest one's 94% F.", "By site, the lowest vibration's kinetic energy is 54% F2 and 32% Rb.", "The structure's symmetry forbids piezoelectricity.", "The remaining notes are on the crystal's structure and ground state.", "The crystal lies 6 meV per atom above another structure of this formula, one from our own calculations in space group Cmce."]}, "run_times": {"this_property": ["r²SCAN DFPT Γ-point phonons, permittivity and Born charges with their ground state (7 atoms, 75 k-points, further k-points of its own for the field's response): 26 s on 4 vCPUs (AMD EPYC)."]}}